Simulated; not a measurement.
{"formula": "Pd6BiSb2", "space_group": "P-62m", "property": "electric field gradients and quadrupole couplings", "method": {"name": "r²SCAN", "program": "our DFT code", "known_error": "In our tests on 74 crystals, 83 quadrupole couplings of various elements lay typically 10% from the measured ones, and within 25% four times in five, though small ones can be far off."}, "notes": ["The gradients are for atoms at rest. Vzz is the tensor's principal value of largest size. A coupling is the size of eQVzz/h, for the isotope's tabulated quadrupole moment Q (Stone, IAEA, INDC(NDS)-0833, 2021, and for Bi arXiv:2503.19488). A site's number counts its element's sites in the structure's order. The gradients are calculated with harder PAW data than usual, which can change the gradients at elements other than Bi by about a tenth.", "Spin–orbit coupling is left out, which can move the gradients at and beside Bi and Sb. In our tests it moved some heavy elements' by next to nothing, and Bi's in Bi₂Se₃ by over half."], "caution": "Some of these results are doubtful; see the notes after them.", "structure": {"cell": {"a": 7.568, "c": 3.24}, "sites": [["Pd", "3f", 0.3738, 0, 0], ["Pd", "3g", 0.6936, 0, 0.5], ["Bi", "1a", 0, 0, 0], ["Sb", "2d", "1/3", "2/3", 0.5]], "relaxed_in": "r²SCAN", "starting_structure": "a calculated one from the Alexandria database"}, "values": {"sites": {"Pd1": {"Vzz_1e21_V_per_m2": 2.07, "asymmetry": 0.26, "isotope": "105Pd", "quadrupole_coupling_size_MHz": 33.0, "highest_NQR_line_MHz": 9.77}, "Pd2": {"Vzz_1e21_V_per_m2": -1.61, "asymmetry": 0.14, "isotope": "105Pd", "quadrupole_coupling_size_MHz": 25.6, "highest_NQR_line_MHz": 7.66}, "Bi": {"Vzz_1e21_V_per_m2": 28.9, "asymmetry": 0.0, "Vzz_axis": "along c", "isotope": "209Bi", "quadrupole_coupling_size_MHz": 295, "highest_NQR_line_MHz": 49.2}, "Sb": {"Vzz_1e21_V_per_m2": 20.5, "asymmetry": 0.0, "isotope": "121Sb", "quadrupole_coupling_size_MHz": 269, "highest_NQR_line_MHz": 80.8}}}, "ground_state": {"method": "r²SCAN", "program": "our DFT code", "energy_above_hull_meV_per_atom": 92, "magnetic_order": "none"}, "notes_on_the_results": {"notes": ["By Löwdin's projections, Bi's p orbital along the axis of Vzz holds 0.97 electrons, and the two across it 1.15 each on average. These counts move charge from anions to cations, so they compare only between sites with like neighbours, and to about 0.03 electron. In our tests an imbalance of under 0.2 electron followed the gradient poorly.", "The gradient at Pd1 and Pd2 is what is left of large parts that cancel. In our repeats of gradients over 0.3 × 10²¹ V/m² that passed our other checks, our DFT code's and VASP's sizes differed by over a quarter at 3 of 36 sites of Pd and 12 of 55 of Pt.", "At Pd1, Pd2 and Sb, a coarser mesh of k-points may change the gradient by up to a quarter, or by 0.04 × 10²¹ V/m² where it is small."]}, "run_times": {"this_property": ["Our DFT code, r²SCAN single point with electric field gradients (9 atoms, 3,025 k-points, 800 eV cutoff): 37 s on 16 vCPUs (AMD EPYC).", "Our DFT code, r²SCAN single point with electric field gradients (9 atoms, 1,620 k-points, 800 eV cutoff): 3.8 min on 4 vCPUs (Intel Xeon).", "Our DFT code, r²SCAN single point (9 atoms, 735 k-points): 24 s on 4 vCPUs (AMD EPYC).", "Together these used 27 vCPU-minutes."]}}